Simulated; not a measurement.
{"formula": "Co3MnTe4", "space_group": "P-43m", "property": "infrared spectrum", "method": {"name": "r²SCAN+U (U = 2.3 eV on Co and 1.7 eV on Mn), from the harmonic vibrations at Γ and the Born charges, with those charges from Berry phases, and with the electronic permittivity in PBEsol+U (U = 3.32 eV on Co and 3.9 eV on Mn)", "program": "dft", "known_error": "In our tests of r²SCAN on 200 measured infrared and Raman lines of 41 crystals, half of the frequencies were within 1.6% and nine in ten within 7%, soft ones worst, but no intensity was compared with a measurement; none of those tests was on a magnet or was in r²SCAN+U."}, "notes": ["By symmetry, the optical modes are A1 + E, seen in Raman spectra alone; 4T2, seen in both Raman and infrared spectra; and 2T1, seen in neither.", "Only a few kinds of bond are examined in naming a mode's motion, so it may also stretch others.", "The magnetic order has less symmetry than the atoms, and the modes are averaged over its domains, so any splitting that it causes is left out.", "The lines are at their harmonic, transverse frequencies. Stability away from Γ wasn't calculated. Intensities are areas, averaged over directions and for a mole of the formula as it's written. A relative one has the largest as 100, and is null where symmetry forbids the line. Only the main shares of the kinetic energy are given.", "HSE06, or a U, can also open a gap in a crystal that is really a metal, and an insulator's response then doesn't apply to it.", "The remaining notes are on the crystal's structure and ground state.", "r²SCAN can give a metal moments that are too large, or that the real one lacks, and can choose the wrong order.", "r²SCAN puts the magnetic metals Cr, Fe and Co too low in energy beside many of their compounds, so this crystal's energy above the hull may be too high."], "caution": "The crystal's structure or ground state is in some doubt; see the notes after the results.", "values": {"infrared_active_lines": 4, "strongest_line_cm-1": 192, "its_intensity_km_per_mol": 320, "total_intensity_km_per_mol": 626, "highest_polar_longitudinal_frequency_cm-1": 223, "lines": [{"frequency_cm-1": 63, "symmetry": "T1", "relative_intensity": null, "raman_active": false, "kinetic_energy": "Te 68%, Co 32%"}, {"frequency_cm-1": 81, "symmetry": "T2", "relative_intensity": 3, "raman_active": true, "kinetic_energy": "Te 81%"}, {"frequency_cm-1": 124, "symmetry": "E", "relative_intensity": null, "raman_active": true, "kinetic_energy": "Te 100%"}, {"frequency_cm-1": 133, "symmetry": "A1", "relative_intensity": null, "raman_active": true, "kinetic_energy": "Te 100%"}, {"frequency_cm-1": 151, "symmetry": "T2", "relative_intensity": 71, "raman_active": true, "kinetic_energy": "Co 60%, Mn 36%"}, {"frequency_cm-1": 172, "symmetry": "T1", "relative_intensity": null, "raman_active": false, "kinetic_energy": "Co 68%, Te 32%", "motion": "stretches Co–Te"}, {"frequency_cm-1": 192, "symmetry": "T2", "relative_intensity": 100, "raman_active": true, "kinetic_energy": "Co 70%, Te 24%", "motion": "stretches Co–Te"}, {"frequency_cm-1": 221, "symmetry": "T2", "relative_intensity": 22, "raman_active": true, "kinetic_energy": "Co 40%, Mn 39%, Te 22%", "motion": "stretches Mn–Te and Co–Te"}]}, "structure": {"cell": {"a": 5.941}, "sites": [["Co", "3c", 0, 0.5, 0.5], ["Mn", "1b", 0.5, 0.5, 0.5], ["Te", "4e", 0.2405, 0.2405, 0.2405]], "relaxed_in": "r²SCAN", "starting_structure": "a guess, made by putting other elements into a known structure and scaling its cell"}, "ground_state": {"method": "r²SCAN", "program": "dft", "energy_above_hull_meV_per_atom": 125, "magnetic_order": "antiferromagnetic"}, "notes_on_the_results": {"notes": ["In r²SCAN the gap is under 0.3 eV, so the crystal was relaxed again in r²SCAN+U, with a U of 2.3 eV on Co and 1.7 eV on Mn. These results are for that crystal, and the structure that is given is the one from which it began. The new cell is 8.3% larger, and its gap on the k-mesh is 0.94 eV. HSE06 gave no electronic permittivity. The response to a field didn't converge with the k-points of our usual mesh, and no finer one was run. So PBEsol stood in for HSE06, with a U of 3.32 eV on Co and 3.9 eV on Mn. In our tests PBEsol+U's value was 8 to 34% above HSE06's in seven magnets, and 81% in one with a narrow gap, so it doesn't compare well with another crystal's in HSE06.", "The Born charges, as means over directions and each element's atoms, are 1.33 for Co, 1.47 for Mn and −1.37 for Te. A line's dipole needn't follow from the mean Born charges, since their principal values run from 0.88 to 2.23 for Co and from −1.65 to −0.80 for Te. A flat surface's strongest phonon polariton, at which the permittivity is −1, lies at 198 cm⁻¹.", "In r²SCAN+U the crystal relaxed again to a volume 8% larger than the given structure's. So the given structure's own values may differ.", "The crystal has no gap in r²SCAN, and a separate run found one of 1.21 eV in HSE06. Spin–orbit coupling, which is left out, may narrow this gap. In our tests on 257 tellurides, it took 0.2 eV off the gap in the median, and up to 0.6.", "The remaining notes are on the crystal's structure and ground state.", "Started from a learned potential's guess instead, DFT relaxes the crystal into another form, with space group Cm and 25.76 Å³ per atom, which is 6 meV per atom lower, and which the energy above the hull doesn't count.", "In its magnetic order, a distortion strains the crystal by up to 2.2% and shifts atoms by up to 0.08 Å, which is averaged out in the structure that is given.", "The ground state's bands, in r²SCAN, touch or overlap only slightly, and that functional can close a real gap."]}, "run_times": {"this_property": ["r²SCAN+U single point, 4 runs (16 atoms, spin-polarised): from 20 s (16 k-points, light settings) to 41 s (32 k-points) on 4 vCPUs, summing to 1.9 min.", "r²SCAN+U single point, 2 runs (16 atoms, spin-polarised): 36 s (128 k-points) and 40 s (108 k-points) on 16 vCPUs (Intel Xeon).", "r²SCAN+U search for the lowest filling of the orbitals, 2 runs (16 atoms, 8 k-points, spin-polarised, light settings): 63 s to 1.8 min each on 4 vCPUs.", "r²SCAN+U relaxation (16 atoms, 48 k-points, spin-polarised, 5 steps): 55 s on 16 vCPUs (Intel Xeon).", "r²SCAN+U single point with band energies, 2 runs (16 atoms, 108 k-points, spin-polarised): 30 s (bands at 8 k-points) and 1.9 min (bands at 71 k-points) on 16 vCPUs (Intel Xeon).", "r²SCAN+U finite-difference Γ-point phonons with their ground state (16 atoms, 75 k-points, spin-polarised): 19 min on 16 vCPUs (Intel Xeon).", "r²SCAN+U single point with Berry-phase polarisation, 18 runs (16 atoms, 108 k-points, spin-polarised): 36 s to 2.9 min each on 16 vCPUs (Intel Xeon), summing to 30 min.", "HSE06 single point (16 atoms, 16 k-points, spin-polarised): 9.3 min on 16 vCPUs (Intel Xeon).", "HSE06 DFPT permittivity and Born charges with their ground state (16 atoms, 16 k-points, spin-polarised): 2.3 h on 32 vCPUs (Intel Xeon).", "PBEsol+U single point, 5 runs (16 atoms, spin-polarised): from 14 s (16 k-points, light settings) to 97 s (108 k-points) on 4 vCPUs, summing to 3.0 min.", "PBEsol+U search for the lowest filling of the orbitals, 2 runs (16 atoms, 8 k-points, spin-polarised, light settings): 37 s to 2.6 min each on 4 vCPUs.", "PBEsol+U single point with band energies, 2 runs (16 atoms, 108 k-points, spin-polarised): 36 s (bands at 8 k-points) and 54 s (bands at 71 k-points) on 16 vCPUs (Intel Xeon).", "PBEsol+U DFPT permittivity and Born charges with their ground state (16 atoms, 108 k-points, further k-points of its own for the field's response, spin-polarised): 3.9 min on 16 vCPUs (Intel Xeon).", "Together these used 91 vCPU-hours."]}}